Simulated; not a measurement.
{"formula": "C9H12N2O2S", "space_group": "P2_1", "property": "effective masses", "method": {"name": "r²SCAN+rVV10 without spin–orbit coupling or phonons, as the bare bands' conductivity masses, averaged over each edge's carriers at 300 K", "program": "The DFT code and BoltzTraP2 26.3.1"}, "notes": ["A carrier's mass is the harmonic mean over directions.", "The distance to the next band is the least at one k-point, among the states within 0.1 eV of the edge.", "Values are capped at 50 mₑ. A heavier mass is only rough, and the interpolation's noise can make it far too light.", "Coordinates of k are in the reciprocal axes of the conventional cell.", "The remaining notes are on the crystal's structure and ground state.", "In a crystal of molecules, the gap in r²SCAN+rVV10 was typically 35 to 45% narrower than by G₀W₀ in our tests."], "caution": "Some of these results are doubtful; see the notes after them.", "structure": {"cell": {"a": 5.195, "b": 9.31, "c": 9.935, "beta": 100.26}, "sites": [["C", "2a", 0.0198, 0.0066, 0.0431], ["C", "2a", 0.0526, 0.0569, 0.1764], ["C", "2a", 0.1205, 0.6591, 0.7893], ["C", "2a", 0.1813, 0.5586, 0.0572], ["C", "2a", 0.2071, 0.5, 0.2], ["C", "2a", 0.3206, 0.7111, 0.8887], ["C", "2a", 0.3516, 0.6636, 0.0241], ["C", "2a", 0.4372, 0.226, 0.8683], ["C", "2a", 0.4707, 0.1849, 0.7242], ["H", "2a", 0.0952, 0.7004, 0.6857], ["H", "2a", 0.0562, 0.5465, 0.2524], ["H", "2a", 0.1508, 0.9258, 0.0149], ["H", "2a", 0.2111, 0.017, 0.2531], ["H", "2a", 0.1763, 0.3842, 0.1963], ["H", "2a", 0.1837, 0.4915, 0.516], ["H", "2a", 0.2461, 0.1899, 0.8868], ["H", "2a", 0.2933, 0.2068, 0.6506], ["H", "2a", 0.369, 0.7465, 0.3069], ["H", "2a", 0.4525, 0.7922, 0.8619], ["H", "2a", 0.4352, 0.3433, 0.8764], ["H", "2a", 0.4275, 0.6144, 0.5658], ["O", "2a", 0.1878, 0.9777, 0.523], ["O", "2a", 0.4532, 0.3022, 0.3996], ["N", "2a", 0.3798, 0.5108, 0.5379], ["N", "2a", 0.4694, 0.5303, 0.2772], ["S", "2a", 0.4592, 0.9479, 0.5742]], "relaxed_in": "r²SCAN+rVV10", "starting_structure": "a measured one from the Crystallography Open Database"}, "values": {"electron_mass_mₑ": 3.1, "electron_masses_by_direction_mₑ": {"along b": 1.8, "along a": 2.4, "normal to the ab plane": "over 50"}, "electron_density_of_states_mass_mₑ": 4.3, "effective_density_of_conduction_states_at_300_K_per_cm3": 2.2e+20, "conduction_bottom_at": "Γ", "distance_to_the_next_conduction_band_eV": 0.23, "hole_mass_mₑ": 7.0, "hole_masses_by_direction_mₑ": {"at 2° from a": 4.5, "along b": 6.5, "at 2° from the normal to the ab plane": 21}, "hole_density_of_states_mass_mₑ": 7.9, "effective_density_of_valence_states_at_300_K_per_cm3": 5.5e+20, "valence_top_at": "near k = (0.51, 0, −0.29)", "distance_to_the_next_valence_band_eV": 0.0}, "ground_state": {"method": "r²SCAN+rVV10", "program": "dft", "energy_above_hull_meV_per_atom": 195, "magnetic_order": "none"}, "notes_on_the_results": {"notes": ["Electrons, whose edge lies at Γ: 1.81 mₑ along b, 2.41 along a and 190 normal to the ab plane, with a harmonic mean of 3.08. Their density-of-states mass, with all bands and valleys, is 4.29 mₑ. At the edge's own wavevector, the next band lies 0.45 eV higher. Among the states within 0.1 eV of the edge, that vertical distance falls to about 0.23 eV.", "HSE06 puts the valence top at zone-boundary point k = (0.5, 0, 0), so the holes' masses may differ from these.", "The remaining notes are on the crystal's structure and ground state.", "Its volume ends 6% smaller than in the measured structure from which it began. The calculation leaves out thermal and zero-point expansion."], "on_the_method": {"known_error": "We have no test on crystals of molecules or on bands as narrow as its electrons' and holes', whose masses depend strongly on the functional, and whose real carriers often hop as small polarons."}}, "run_times": {"this_property": ["r²SCAN+rVV10 single point with band energies, 6 runs (52 atoms, 20 k-points): from 12 s (bands at 2 k-points) to 2.3 min (bands at 320 k-points) on 16 vCPUs (Intel Xeon), summing to 7.5 min.", "BoltzTraP2, band interpolation and Boltzmann transport (52 atoms, 8 bands, 433 irreducible k-points): 4 s on 4 vCPUs (AMD EPYC).", "Together these used 2.0 vCPU-hours."]}}